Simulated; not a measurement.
{"formula": "Pd3P2S8", "space_group": "P-3m1", "property": "point defect", "of": {"defect": "V on Pd's site"}, "method": {"name": "HSE06 supercell at one k-point, with the atoms held where r²SCAN+rVV10 left them after a search in PBEsol, and corrected for its size", "program": "VASP 6.6.1, with our DFT code for the band gap and the permittivities, and pydefect 0.10.1 for the correction", "known_error": "Twelve levels of V to Ni in five semiconductors, none an oxide or halide, lay 0.2 eV too near the valence band on average and up to 0.75."}, "notes": ["Charges from +3 to −1 were calculated, in a supercell of 52 atoms whose images lie 10.0 Å apart. There, at one mean-value k-point, away from Γ, VASP relaxed 24 defect structures with PBEsol, and then, with r²SCAN+rVV10, the best at each charge that the defect held. A relaxation stops, often at its first step in the second functional, once it is predicted to gain under 4 meV more in the first or 8 meV in the second, and that gain is counted. One that runs out of steps may have up to 50 meV left. The size correction (after Kumagai and Oba) uses a static permittivity of 6.9 to 8.1 by axis.", "Where V has a partly filled d or f shell, its levels are less sure, since its structures and spins are r²SCAN's, and a hybrid too can misplace such a shell.", "In such a compound of Pd, HSE06's gap may be too wide as well as too narrow, and the levels' depths err with it.", "The remaining notes are on the crystal's structure and ground state.", "The gap in r²SCAN+rVV10 is typically 20 to 30% too narrow, by our tests."], "caution": "Some of these results are doubtful; see the notes after them.", "values": {"host_band_gap_eV": 2.6, "stable_charges": [1, 0], "transition_levels": [{"charges": "+1/0", "above_valence_band_eV": 1.27, "below_conduction_band_eV": 1.33}]}, "structure": {"cell": {"a": 6.882, "c": 7.242}, "sites": [["Pd", "3e", 0.5, 0, 0], ["P", "2d", "1/3", "2/3", 0.3333], ["S", "2d", "1/3", "2/3", 0.5972], ["S", "6i", 0.1794, 0.8206, 0.1872]], "relaxed_in": "r²SCAN+rVV10", "starting_structure": "a measured one from the Crystallography Open Database"}, "ground_state": {"method": "r²SCAN+rVV10", "program": "our DFT code", "energy_above_hull_meV_per_atom": 0, "magnetic_order": "none"}, "notes_on_the_results": {"notes": ["VASP then ran HSE06 on four of the defect's structures and on the perfect cell, with the atoms held. Those are the states that were stable in r²SCAN or might become so, and the hybrid hasn't tested any other charge. The valence-band top is the perfect cell's highest level, moved by r²SCAN's step from its k-point to the true top, and the gap of 2.6 eV is HSE06's by our DFT code.", "As the Fermi level rises through the gap, the defect's charge goes from +1 to 0. (+1/0) lies 1.27 eV above the valence-band top and 1.33 eV below the conduction-band bottom. No negative state was found to be stable in the gap (though the crossing (0/−1) lies only 0.15 eV inside the conduction band).", "Counting from the valence-band top, the study from r²SCAN+rVV10's energies, in the same gap, has (+1/0) at 1.47 eV; (0/−1) at 2.39 eV.", "At a charge of +1, with two unpaired electrons and 87% of the atoms' spin on one V, it has 5 S at 2.43 to 2.49 Å and 2 Pd at 2.95 Å, where Pd had 4 S at 2.35 Å, and lies 0.9 Å off the site. At a charge of 0, with three unpaired electrons and 91% of the atoms' spin on one V, it has 5 S at 2.46 to 2.59 Å, where Pd had 4 S at 2.35 Å, and lies 0.8 Å off the site.", "Places off the site weren't searched at a charge of +3, and so small an ion may lie lower at one. Only the nearest neighbours are listed, so longer bonds may be left out."]}, "run_times": {"this_property": ["Our DFT code, r²SCAN single point, 2 runs (13 atoms): 10 s (48 k-points) and 12 s (144 k-points) on 4 vCPUs (AMD EPYC).", "Our DFT code, r²SCAN single point with band energies, 3 runs (13 atoms): from 9 s (48 k-points, bands at 19 k-points) to 13 s (48 k-points, bands at 40 k-points) on 4 vCPUs (AMD EPYC), summing to 33 s.", "Our DFT code, HSE06 single point (13 atoms, 48 k-points): 34 s on 16 vCPUs (AMD EPYC).", "Our DFT code, r²SCAN DFPT Γ-point phonons, permittivity and Born charges with their ground state (13 atoms, 4×4×4 k-mesh, further k-points of its own for the field's response): 40 s on 16 vCPUs (AMD EPYC).", "pydefect, finite-size charge corrections, 28 runs: 2 to 3 s each on 4 vCPUs, summing to 59 s.", "Its runs, timed or not, include those on the perfect crystal, and the semilocal search for the defect's structures."]}}